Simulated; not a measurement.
{"formula": "Na4PtO4", "space_group": "C2/m", "property": "magnetic ground state among collinear orders", "method": {"name": "r²SCAN", "program": "dft", "known_error": "On insulators without a U in our tests, it told rightly whether a magnet has a net moment or is an antiferromagnet in 124 of 135, missed measured ordered moments by 0.4 μB on average, and gave an order to 9 of 22 that really have none. Its competing phases and elements may have used any of our builds. Put on one zero, their energies agreed within 0.13 meV per atom in nine of ten, but about one magnetic run in fifty ended in another state."}, "notes": ["The moments are spins alone, and a site's is that within a sphere whose radius is about 0.4 of its atom's shortest bond.", "A label such as O2 counts that element's sites, in the structure's order.", "The values with spin–orbit coupling rest on a further run, with no atom moved and the spins started along c. All the others leave it out.", "The ground state's two gaps alone don't show whether spin–orbit coupling has inverted the bands.", "The magnetic orders were compared without spin–orbit coupling, which is strong on Pt, and can change which is lowest."], "caution": "Some of these results are doubtful; see the notes after them.", "values": {"magnetic_order": "antiferromagnetic", "kind_of_order_is_decided_in_this_method": true, "net_moment_μB_per_formula_unit": 0.0, "site_moments_μB": {"Pt": [0.65, -0.65], "O2": [0.35, -0.35], "O1": [0.12, -0.12]}, "with_spin_orbit": {"sizes_of_spin_moments_μB": {"Pt": 0.59, "O": {"from": 0.1, "to": 0.32}}}, "without_it_on_the_same_k_points": {"sizes_of_spin_moments_μB": {"Pt": 0.65, "O": {"from": 0.12, "to": 0.35}}}, "list_of_orders": [{"order": "the ground state's order (spins opposed in none of the Pt–Pt pairs at 4.64 Å, none at 5.58 Å and all at 5.60 Å)", "energy_meV_per_magnetic_atom": -7.1}, {"order": "spins opposed in all of the Pt–Pt pairs at 4.64 Å, half at 5.58 Å and half at 5.60 Å", "energy_meV_per_magnetic_atom": -1.4}, {"order": "parallel spins", "energy_meV_per_magnetic_atom": 0}, {"order": "spins opposed in none of the Pt–Pt pairs at 4.64 Å, all at 5.58 Å and all at 5.60 Å", "energy_meV_per_magnetic_atom": 1.0}]}, "structure": {"cell": {"a": 10.154, "b": 4.644, "c": 7.077, "beta": 133.97}, "sites": [["Na", "4i", 0.189, 0, 0.5994], ["Na", "4i", 0.3963, 0, 0.1954], ["Pt", "2a", 0, 0, 0], ["O", "4i", 0.0851, 0, 0.8184], ["O", "4i", 0.2457, 0, 0.3297]], "relaxed_in": "r²SCAN", "starting_structure": "a calculated one from the Open Quantum Materials Database"}, "ground_state": {"method": "r²SCAN", "program": "dft", "energy_above_hull_meV_per_atom": 27}, "notes_on_the_results": {"notes": ["By their coarse meshes of k-points, the list's energies can be several meV off.", "Spins are parallel out to 5.58 Å, and opposed in all of the Pt–Pt pairs at 5.60 Å and in all at 7.08 Å. The spins form alternating (001) layers, 5.1 Å apart.", "This is the lowest state found from 25 collinear starts. The list's distances and energies, per Pt, are from rougher runs with fewer k-points, on one structure close to the final one. With the two compared states relaxed and with the full k-points, this state lies 7.0 meV per Pt below parallel spins. The list leaves out further states.", "Parallel spins end 432 meV per Pt lower from a later start than from their first one, which may come from another structure, other moments or another filling of the orbitals.", "Without a U, the gap in r²SCAN of a compound with moments on an open d shell can be several times too narrow."]}}